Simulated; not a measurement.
{"formula": "La2Sc2Sn2O", "space_group": "I4/mmm", "property": "surface energy and work function", "of": {"face": "(0 0 1)", "termination": "La, with Sn at 0.85 Å beneath it as cut"}, "method": {"name": "r²SCAN on a slab", "program": "dft", "known_error": "In our r²SCAN tests on four faces of Fe and Ni, work functions were 0.25 to 1.0 eV too low, and Fe's mean surface energy matched measurement; other magnets' are untested."}, "notes": ["The slab was started in the crystal's magnetic order, and no other was tried at the face.", "The surface stress is rough: in our test on one face of a metal, it went from 0.8 to 1.9 N/m with the mesh and the thickness.", "The cut breaks 10.0 La–Sn (3.48 Å) bonds per nm², for the two new faces together.", "The slab is bare and stoichiometric. A learned potential (PET-OMat) chose its cut and starting positions, from which r²SCAN relaxed it. A reconstruction may have been missed, and no other thickness was tried.", "The values leave out spin–orbit coupling.", "The remaining notes are on the crystal's structure and ground state.", "r²SCAN can give a metal moments that are too large, or that the real one lacks, and can choose the wrong order."], "structure": {"cell": {"a": 4.473, "c": 17.102}, "sites": [["La", "4e", 0, 0, 0.1729], ["Sc", "4c", 0, 0.5, 0], ["Sn", "4e", 0, 0, 0.3767], ["O", "2a", 0, 0, 0]], "relaxed_in": "r²SCAN", "starting_structure": "a calculated one from the Alexandria database", "slab": {"atoms": 14, "thickness_A": 17.1, "surface_cell": {"a": 4.47, "b": 4.47, "gamma": 90.0}}}, "values": {"surface_energy_J_per_m2": 0.68, "work_function_eV": 2.15, "tensile_surface_stress_averaged_over_directions_N_per_m": 0.0, "outer_atoms_move_out_from_slab_middle_A": {"La": -0.18}}, "ground_state": {"method": "r²SCAN", "program": "dft", "energy_above_hull_meV_per_atom": 0, "magnetic_order": "ferromagnetic", "kind_of_order_is_decided_in_this_method": false}, "run_times": {"this_property": ["The learned potential PET-OMat, first guess at the structure, which DFT may not use (7 atoms): 10 s on 4 vCPUs (Intel Xeon).", "The learned potential PET-OMat, screening and relaxations of candidate slabs, 3 runs (at most 96 atoms): from 37 s (1 face) to 1.9 min (13 faces) on 16 vCPUs, summing to 3.2 min.", "r²SCAN relaxation in a fixed cell, 5 runs (spin-polarised, cell with vacuum): from 24 s (14 atoms, 81 k-points, 5 steps) to 10 min (42 atoms, 27 k-points, 6 steps) on 16 vCPUs, summing to 27 min.", "r²SCAN single point, 10 runs (spin-polarised): from 17 s (14 atoms, 169 k-points, cell with vacuum) to 5.5 min (21 atoms, 78 k-points, cell with vacuum) on 16 vCPUs, summing to 25 min.", "Together these used 15 vCPU-hours.", "These runs were for 5 cuts of its faces together."]}}